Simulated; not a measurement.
{"formula": "Pb7O4(BO3)Br3", "space_group": "C2/c", "property": "relaxed structure and ground state", "method": {"name": "LAK", "program": "VASP 6.6.1", "in_general": "The crystal is relaxed with density functional theory in VASP, a plane-wave PAW code, using LAK, a meta-GGA functional, with spin. DFT starts from a learned potential's guess (PET-MAD or PET-OMat) where that lies near the starting structure, and from the starting structure too where the guess goes far. A few collinear magnetic orders are tried wherever a moment survives, and the relaxation keeps the starting symmetry unless such an order lowers it. All this is at 0 K, for perfectly ordered crystals, without zero-point energy, spin–orbit coupling, a Hubbard U or long-range dispersion forces. VASP gives the energies, forces and stresses, and our own optimiser moves the atoms and the cell, with the stress corrected for the finite cutoff.", "caveats": ["Spin–orbit coupling, which is left out, may narrow this gap. In our tests on 186 insulators with lead, pooled over methods from PBE and r²SCAN to hybrids and G₀W₀, it took 0.3 eV off the gap in the median, and up to 1.4."]}, "values": {"volume_Å3_per_atom": 23.07, "density_g_per_cm3": 7.25, "formation_energy_eV_per_atom": -1.549, "band_gap_eV": 2.43, "least_direct_gap_eV": 2.46, "magnetic_order": "none"}, "structure": {"cell": {"a": 16.868, "b": 9.067, "c": 21.951, "beta": 98.26}, "sites": [["Pb", "8f", 0.0318, 0.1529, 0.9484], ["Pb", "8f", 0.0374, 0.2399, 0.1136], ["Pb", "8f", 0.1098, 0.4604, 0.5152], ["Pb", "8f", 0.1137, 0.366, 0.6819], ["Pb", "8f", 0.1456, 0.2307, 0.2833], ["Pb", "8f", 0.1862, 0.065, 0.5778], ["Pb", "8f", 0.2343, 0.1677, 0.8537], ["B", "8f", 0.2174, 0.0044, 0.7147], ["O", "8f", 0.0148, 0.3474, 0.0191], ["O", "8f", 0.0642, 0.0449, 0.0502], ["O", "8f", 0.1009, 0.2618, 0.5885], ["O", "8f", 0.1409, 0.4215, 0.1249], ["O", "8f", 0.1899, 0.1051, 0.1733], ["O", "8f", 0.2303, 0.0299, 0.2771], ["O", "8f", 0.2307, 0.1454, 0.6951], ["Br", "4c", 0.25, 0.25, 0], ["Br", "4e", 0, 0.9653, 0.25], ["Br", "8f", 0.0757, 0.4585, 0.8465], ["Br", "8f", 0.1704, 0.1405, 0.416]], "relaxed_in": "LAK", "starting_structure": "a measured one from the Crystallography Open Database", "before_relaxation": {"space_group": "C2/c", "cell": {"a": 16.197, "b": 8.928, "c": 21.278, "beta": 97.88}, "sites": [["Pb", "8f", 0.0327, 0.1523, 0.9465], ["Pb", "8f", 0.0384, 0.2387, 0.1143], ["Pb", "8f", 0.1122, 0.4602, 0.5144], ["Pb", "8f", 0.1144, 0.3654, 0.6833], ["Pb", "8f", 0.1393, 0.2347, 0.2827], ["Pb", "8f", 0.1901, 0.0647, 0.5756], ["Pb", "8f", 0.2295, 0.1655, 0.8533], ["B", "8f", 0.2165, 0.0036, 0.716], ["O", "8f", 0.0158, 0.3455, 0.0181], ["O", "8f", 0.066, 0.0442, 0.0491], ["O", "8f", 0.1024, 0.2611, 0.5892], ["O", "8f", 0.1428, 0.4212, 0.1253], ["O", "8f", 0.1899, 0.1037, 0.1706], ["O", "8f", 0.2286, 0.0388, 0.279], ["O", "8f", 0.2336, 0.1463, 0.6986], ["Br", "4c", 0.25, 0.25, 0], ["Br", "4e", 0, 0.9516, 0.25], ["Br", "8f", 0.0765, 0.4611, 0.8505], ["Br", "8f", 0.1693, 0.1418, 0.417]]}}, "measured": ["Measured at an unlisted temperature: a = 16.197 Å, b = 8.928 Å, c = 21.278 Å and β = 97.88° (Dong et al., Inorganic Chemistry, 2013; COD 4336254). The relaxed volume is 9.0% larger. In the measured cell, the relaxed fractional coordinates put every atom within 0.13 Å of its measured place."], "notes_on_the_results": {"notes": ["Relaxed Pb₇O₄(BO₃)Br₃: space group C2/c, 72 atoms in the primitive cell, 23.07 Å³ per atom, 7.25 g/cm³", "Neighbours: Pb1 has 4 O at 2.39 to 2.47 Å, 3 Br (1 at 3.68, 1 at 3.70 and 1 at 3.80 Å) and 7 Pb at 3.70 to 3.99 Å [1 more Br at 4.44 Å]. Pb2 has 4 O (3 at 2.27 to 2.39 and 1 at 2.98 Å), 3 Br (1 at 3.52, 1 at 3.59 and 1 at 4.01 Å) and 9 Pb at 3.70 to 4.08 Å [1 more Br at 4.65 Å]. Pb3 has 4 O at 2.36 to 2.62 Å, 2 Br at 3.58 and 3.74 Å and 4 Pb at 3.74 to 3.83 Å [2 more Br at 3.85 to 3.90 Å]. Pb4 has 4 O (2 at 2.24 to 2.38 and 2 at 2.80 to 2.82 Å, the nearest two 82° apart), 3 Br (1 at 3.28, 1 at 3.85 and 1 at 3.97 Å) and 6 Pb at 3.75 to 4.12 Å [1 more Br at 4.49 Å]. Pb5 has 3 O (1 at 2.33, 1 at 2.36 and 1 at 2.86 Å, the nearest two 81° apart) and 3 Br (1 at 3.00, 1 at 3.42 and 1 at 3.44 Å). Pb6 has 4 O at 2.29 to 2.68 Å and 3 Br (1 at 3.57 and 2 at 3.59 Å) [1 more Br at 4.23 Å]. Pb7 has 3 O (1 at 2.24, 1 at 2.45 and 1 at 2.54 Å) and 3 Br (1 at 3.27, 1 at 3.36 and 1 at 3.74 Å) [1 more O at 3.48 Å]. B has 3 O (2 at 1.38 and 1 at 1.39 Å). O1, O2 and O3 have 4 Pb at 2.24 to 2.47 Å. O4 has 4 Pb at 2.24 to 2.62 Å. O5 has 1 B at 1.38 Å and 4 Pb at 2.54 to 2.98 Å. O6 has 1 B at 1.39 Å and 3 Pb (1 at 2.33, 1 at 2.45 and 1 at 2.82 Å). O7 has 1 B at 1.38 Å and 3 Pb (1 at 2.36, 1 at 2.68 and 1 at 2.80 Å). Br1 has 8 Pb at 3.27 to 3.80 Å. Br2 has 6 Pb (2 at 3.44, 2 at 3.97 and 2 at 4.01 Å, the nearest two 91° apart). Br3 has 7 Pb at 3.28 to 3.85 Å. Br4 has 6 Pb (1 at 3.00 and 5 at 3.36 to 3.68 Å). The shortest Pb–B distance is 2.97 Å.", "Formation energy: −1.549 eV per atom, from fcc Pb (space group Fm-3m), α-rhombohedral B (space group R-3m), O₂ molecules and solid Br₂ (space group Cmce).", "Magnetism: no moments survive from a start with parallel spins.", "Band gap (LAK): 2.43 eV, indirect, from a point near k = (0.2, 0.35, −0.02) to Γ. At their nearest, the two edges' k-points lie 0.25 Å⁻¹ apart. The least direct gap is 2.46 eV, at Γ. Spin–orbit coupling, which is left out, may narrow this gap. In our tests on 186 insulators with lead, pooled over methods from PBE and r²SCAN to hybrids and G₀W₀, it took 0.3 eV off the gap in the median, and up to 1.4. Here k is in the reciprocal axes of the conventional cell."]}, "run_times": {"this_calculation": ["The learned potential PET-MAD, first guess at the structure, which DFT may not use (72 atoms): 17 s on 4 vCPUs (AMD EPYC).", "VASP, LAK single point (72 atoms, 4 k-points, spin-polarised, light settings): 45 min on 16 vCPUs (AMD EPYC).", "The learned potential PET-OMat, finite-difference Hessian to precondition DFT's relaxation, 2 runs (72 atoms): 18 to 27 s each on 4 vCPUs.", "VASP, LAK relaxation, 2 runs (72 atoms): 80 min (15 k-points, 3 steps) and 1.9 h (4 k-points, 8 steps) on 32 vCPUs.", "VASP, LAK single point with band energies (72 atoms, 9 k-points, bands at 72 k-points): 4.7 h on 32 vCPUs (AMD EPYC).", "Together these used 265 vCPU-hours."]}}